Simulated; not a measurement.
{"formula": "Fe2CoPd3", "space_group": "Cmmm", "property": "Bader charges", "method": {"name": "r²SCAN, with Bader's analysis of the density", "program": "our DFT code", "known_error": "In our tests on over 100 crystals, our DFT code's and VASP's mean charges of an element differed by 0.01 e in the median, and by about 0.3 e at most, in perchlorates, where our DFT code's match a calculation with all the electrons."}, "notes": ["A Bader charge is not an oxidation state: in a salt it's usually smaller, and in an alloy it also counts how the atoms share the space.", "Our own script averages the atoms' charges, and gives any maximum of the density on a bond between two like atoms of a non-metal or metalloid to those atoms.", "Electrons between the atoms, as in an electride, count as an atom's unless the density has a maximum there.", "The remaining notes are on the crystal's structure and ground state.", "r²SCAN puts the magnetic metals Cr, Fe and Co too low in energy beside many of their compounds, so one that has been made can seem unstable, most of all where that element is among its competing phases.", "r²SCAN can give a metal moments that are too large, or that the real one lacks, and can choose the wrong order."], "values": {"mean_charges_e": {"Fe": 0.65, "Co": 0.3, "Pd": -0.53}, "mean_basin_volumes_Å3": {"Fe": 10.9, "Co": 11.3, "Pd": 16.0}}, "structure": {"cell": {"a": 3.771, "b": 11.561, "c": 3.728}, "sites": [["Fe", "4i", 0, 0.3391, 0], ["Co", "2a", 0, 0, 0], ["Pd", "2c", 0.5, 0, 0.5], ["Pd", "4j", 0, 0.1669, 0.5]], "relaxed_in": "r²SCAN", "starting_structure": "a calculated one from the Alexandria database"}, "ground_state": {"method": "r²SCAN", "program": "our DFT code", "energy_above_hull_meV_per_atom": 93, "magnetic_order": "ferromagnetic"}, "run_times": {"this_property": ["Our DFT code, r²SCAN single point with Bader charges (6 atoms, 1,080 k-points, spin-polarised): 88 s on 4 vCPUs (AMD EPYC)."]}}